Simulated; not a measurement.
{"formula": "Ba2Sc2O5", "space_group": "Pbam", "property": "spin–orbit splittings at the band edges", "method": {"name": "r²SCAN with spin–orbit coupling", "program": "dft", "known_error": "In our tests on 11 semiconductors with no atom heavier than tellurium, r²SCAN's split-off energies were typically 5% under the measured ones (in Carrier and Wei, arXiv:cond-mat/0403409), while its gaps are usually too narrow, and its spin splittings have had only one test against measurement (Sakano et al., arXiv:1205.3005)."}, "notes": ["The bands, and so the gap, were made self-consistent with spin–orbit coupling, with no atom moved.", "The crystal has an inversion, which with time reversal keeps every level twofold, so no band's spins are split.", "Coordinates of k are in the reciprocal axes of the conventional cell.", "The remaining notes are on the crystal's structure and ground state.", "The gap in r²SCAN is typically 20 to 30% too narrow, by our tests."], "structure": {"cell": {"a": 5.967, "b": 11.801, "c": 3.999}, "sites": [["Ba", "4g", 0.2341, 0.1263, 0], ["Sc", "4h", 0.2365, 0.8674, 0.5], ["O", "2b", 0, 0, 0.5], ["O", "4g", 0.1932, 0.4011, 0], ["O", "4h", 0.0208, 0.7417, 0.5]], "relaxed_in": "r²SCAN", "starting_structure": "a calculated one from the Materials Project"}, "values": {"r²SCAN_gap_without_the_coupling_eV": 3.13, "r²SCAN_gap_with_the_coupling_eV": 3.13, "valence_top_at": "zone-boundary point k = (0.5, 0.5, 0.5)", "conduction_bottom_at": "zone-boundary point k = (0, 0, 0.5)", "valence_spin_splitting_meV": 0, "valence_spin_splitting_coefficient_α_eV_Å": 0, "conduction_spin_splitting_meV": 0, "conduction_spin_splitting_coefficient_α_eV_Å": 0}, "ground_state": {"method": "r²SCAN", "program": "dft", "energy_above_hull_meV_per_atom": 18, "magnetic_order": "none"}, "notes_on_the_results": {"notes": ["Without the coupling, neither edge is a threefold level that lies clear of the other bands, so no split-off energy is given."]}, "run_times": {"this_property": ["r²SCAN+SOC single point with band energies (18 atoms, 32 k-points, with a search for the band edges): 4.0 min on 16 vCPUs (AMD EPYC)."]}}